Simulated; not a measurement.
{"material": "amorphous Ba₀.₇Hf₀.₃O₀.₇₉N₀.₃₄ on 4H-SiC", "family": "amorphous insulators on GaN and silicon carbide", "design": {"channel": "4H-SiC", "host": "Ba", "guest": "Hf", "share": 0.3, "nitrogen": 0.3}, "what": "one periodic stack of partly crystallised Ba₀.₇Hf₀.₃O₀.₇₉N₀.₃₄ and 4H-SiC(0001), with two interfaces", "formula": "Ba30Hf13C120H24N18O41Si120", "method": "Quenched from the melt with the learned potential PET-MAD, and partly relaxed in r²SCAN with the channel's inner planes held. The barriers use this stack's line-up, HSE06 edges for the channel, and dielectric-dependent PBE0 edges for the vibrating glass. The channel is two mirrored halves, whose backs are capped with hydrogen and face each other across a gap.", "check_against_measurements": {"summary": "Barriers for holes were compared with 18 photoemission values from three groups, mostly of simple oxides on GaN. A change of insulator within one group's values was 0.63 eV off, against 1.03 eV for predicting no change, but among the metal oxides alone it was hardly better than predicting no change. Barriers for electrons failed the same check (1.6 eV off, no better than no change), and oxynitrides, the interface's own dipole and the other properties are unchecked.", "properties": {"barrier for holes": {"bar": "missed, with an error in a change of 0.63 eV, where 0.5 was allowed and predicting no change gives 1.03", "least_change_taken_as_resolved": "0.65 eV"}}, "failed": {"barrier for electrons": "an error in a change of 1.63 eV, against a bar of 0.50 and 1.60 for predicting no change"}}, "known_limit": "Against 12 measured cases on GaN and SiC, ten of this method's conduction edges were within about 0.8 eV, as often high as low. MgO's was about 3 eV too low, and that of an oxide of Al and Ti 1.5 eV too high. So a change in the barrier for electrons between insulators was no better than predicting none.", "caveats": ["By our own rule, a cell is partly crystallised if its cations' strongest Bragg peak is over half a perfect crystal's. Glassy ones have 0.15 to 0.4 of it, and some lie between.", "The hybrid's gaps of these glasses can miss those of real films by about 2 eV either way. Silica's is 9.9 eV against a measured 8.9 (Afanas'ev and Stesmans, 2000), and MgO's barriers on GaN are 2.3 eV for holes and 0.1 for electrons, against a measured 1.2 and 2.8 (Supardan and colleagues, 2019)."], "quench_ps": 13.8, "partly_crystallised": true, "strongest_bragg_peak_of_the_cations": 0.502, "barriers_ev": {"electrons": -0.405, "holes": 0.436}, "r2scan_gap_at_one_k_point_ev": 0.918, "largest_force_left_ev_angstrom": 0.085, "structure_from_learned_potential": {"lattice_angstrom": [[9.228, 5.328, 0.0], [-9.228, 5.328, 0.0], [0.0, 0.0, 53.977]], "sites_fractional": [["Si", 0.0246, 0.5033, 0.5038], ["Si", 0.1685, 0.831, 0.5085], ["Si", 0.9961, 0.0098, 0.5105], ["Si", 0.1667, 0.3573, 0.5051], ["Si", 0.3122, 0.6466, 0.5055], ["Si", 0.3293, 0.1674, 0.5103], ["Si", 0.4937, 0.4963, 0.5094], ["Si", 0.662, 0.8324, 0.5074], ["Si", 0.501, 0.0023, 0.5106], ["Si", 0.6734, 0.3397, 0.5096], ["Si", 0.8391, 0.6729, 0.5097], ["Si", 0.8375, 0.1786, 0.5083], ["C", 0.1694, 0.6761, 0.4926], ["C", 0.3334, 0.0021, 0.4978], ["C", 0.1652, 0.1768, 0.4985], ["C", 0.3403, 0.5019, 0.4933], ["C", 0.4909, 0.8282, 0.4982], ["C", 0.5012, 0.3334, 0.4978], ["C", 0.6677, 0.6653, 0.4974], ["C", 0.8291, 0.0033, 0.4971], ["C", 0.6662, 0.169, 0.4973], ["C", 0.8455, 0.5063, 0.4983], ["C", 0.003, 0.8416, 0.4983], ["C", 0.996, 0.3304, 0.4925], ["Si", 0.1672, 0.6689, 0.4592], ["Si", 0.3338, 0.0006, 0.4621], ["Si", 0.1664, 0.1685, 0.462], ["Si", 0.3352, 0.5002, 0.4597], ["Si", 0.4978, 0.8323, 0.4617], ["Si", 0.4998, 0.3328, 0.4621], ["Si", 0.6669, 0.6661, 0.4617], ["Si", 0.8329, 0.0007, 0.4616], ["Si", 0.666, 0.1669, 0.4619], ["Si", 0.8355, 0.5013, 0.4617], ["Si", 0.0003, 0.835, 0.4621], ["Si", 0.9987, 0.332, 0.4591], ["C", 0.1667, 0.5, 0.4495], ["C", 0.3333, 0.8333, 0.4495], ["C", 0.1667, 1.0, 0.4495], ["C", 0.3333, 0.3333, 0.4495], ["C", 0.5, 0.6667, 0.4495], ["C", 0.5, 0.1667, 0.4495], ["C", 0.6667, 0.5, 0.4495], ["C", 0.8333, 0.8333, 0.4495], ["C", 0.6667, 1.0, 0.4495], ["C", 0.8333, 0.3333, 0.4495], ["C", 0.0, 0.6667, 0.4495], ["C", 0.0, 0.1667, 0.4495], ["Si", 0.1667, 0.5, 0.4144], ["Si", 0.3333, 0.8333, 0.4144], ["Si", 0.1667, 1.0, 0.4144], ["Si", 0.3333, 0.3333, 0.4144], ["Si", 0.5, 0.6667, 0.4144], ["Si", 0.5, 0.1667, 0.4144], ["Si", 0.6667, 0.5, 0.4144], ["Si", 0.8333, 0.8333, 0.4144], ["Si", 0.6667, 1.0, 0.4144], ["Si", 0.8333, 0.3333, 0.4144], ["Si", 0.0, 0.6667, 0.4144], ["Si", 0.0, 0.1667, 0.4144], ["C", 0.1667, 0.6667, 0.4027], ["C", 0.3333, 0.0, 0.4027], ["C", 0.1667, 0.1667, 0.4027], ["C", 0.3333, 0.5, 0.4027], ["C", 0.5, 0.8333, 0.4027], ["C", 0.5, 0.3333, 0.4027], ["C", 0.6667, 0.6667, 0.4027], ["C", 0.8333, 0.0, 0.4027], ["C", 0.6667, 0.1667, 0.4027], ["C", 0.8333, 0.5, 0.4027], ["C", 0.0, 0.8333, 0.4027], ["C", 0.0, 0.3333, 0.4027], ["Si", 0.1667, 0.6667, 0.3678], ["Si", 0.3333, 0.0, 0.3678], ["Si", 0.1667, 0.1667, 0.3678], ["Si", 0.3333, 0.5, 0.3678], ["Si", 0.5, 0.8333, 0.3678], ["Si", 0.5, 0.3333, 0.3678], ["Si", 0.6667, 0.6667, 0.3678], ["Si", 0.8333, 0.0, 0.3678], ["Si", 0.6667, 0.1667, 0.3678], ["Si", 0.8333, 0.5, 0.3678], ["Si", 0.0, 0.8333, 0.3678], ["Si", 0.0, 0.3333, 0.3678], ["C", 1.0, 0.5, 0.3562], ["C", 0.1667, 0.8333, 0.3562], ["C", 0.0, 0.0, 0.3562], ["C", 0.1667, 0.3333, 0.3562], ["C", 0.3333, 0.6667, 0.3562], ["C", 0.3333, 0.1667, 0.3562], ["C", 0.5, 0.5, 0.3562], ["C", 0.6667, 0.8333, 0.3562], ["C", 0.5, 1.0, 0.3562], ["C", 0.6667, 0.3333, 0.3562], ["C", 0.8333, 0.6667, 0.3562], ["C", 0.8333, 0.1667, 0.3562], ["Si", 1.0, 0.5, 0.3211], ["Si", 0.1667, 0.8333, 0.3211], ["Si", 0.0, 0.0, 0.3211], ["Si", 0.1667, 0.3333, 0.3211], ["Si", 0.3333, 0.6667, 0.3211], ["Si", 0.3333, 0.1667, 0.3211], ["Si", 0.5, 0.5, 0.3211], ["Si", 0.6667, 0.8333, 0.3211], ["Si", 0.5, 1.0, 0.3211], ["Si", 0.6667, 0.3333, 0.3211], ["Si", 0.8333, 0.6667, 0.3211], ["Si", 0.8333, 0.1667, 0.3211], ["C", 0.1667, 0.6667, 0.3094], ["C", 0.3333, 0.0, 0.3094], ["C", 0.1667, 0.1667, 0.3094], ["C", 0.3333, 0.5, 0.3094], ["C", 0.5, 0.8333, 0.3094], ["C", 0.5, 0.3333, 0.3094], ["C", 0.6667, 0.6667, 0.3094], ["C", 0.8333, 0.0, 0.3094], ["C", 0.6667, 0.1667, 0.3094], ["C", 0.8333, 0.5, 0.3094], ["C", 0.0, 0.8333, 0.3094], ["C", 0.0, 0.3333, 0.3094], ["H", 0.1667, 0.6667, 0.2896], ["H", 0.3333, 0.0, 0.2896], ["H", 0.1667, 0.1667, 0.2896], ["H", 0.3333, 0.5, 0.2896], ["H", 0.5, 0.8333, 0.2896], ["H", 0.5, 0.3333, 0.2896], ["H", 0.6667, 0.6667, 0.2896], ["H", 0.8333, 0.0, 0.2896], ["H", 0.6667, 0.1667, 0.2896], ["H", 0.8333, 0.5, 0.2896], ["H", 0.0, 0.8333, 0.2896], ["H", 0.0, 0.3333, 0.2896], ["Si", 0.0022, 0.5029, 0.9984], ["Si", 0.166, 0.8338, 0.9977], ["Si", 0.9957, 0.0003, 1.0], ["Si", 0.1648, 0.3334, 0.0081], ["Si", 0.3352, 0.6721, 0.9963], ["Si", 0.3346, 0.1763, 0.9992], ["Si", 0.5029, 0.4996, 0.9988], ["Si", 0.6697, 0.8381, 0.9976], ["Si", 0.5012, 0.0042, 0.9988], ["Si", 0.6661, 0.339, 0.9993], ["Si", 0.8357, 0.669, 0.0091], ["Si", 0.8328, 0.1658, 0.9988], ["C", 0.168, 0.6688, 0.0104], ["C", 0.3323, 0.0037, 0.01], ["C", 0.1636, 0.165, 0.0126], ["C", 0.3345, 0.5019, 0.0106], ["C", 0.5013, 0.8354, 0.0106], ["C", 0.501, 0.3365, 0.0122], ["C", 0.667, 0.6689, 0.0115], ["C", 0.8322, 0.0012, 0.0118], ["C", 0.6683, 0.171, 0.0107], ["C", 0.8363, 0.5015, 0.0123], ["C", 0.003, 0.8375, 0.0121], ["C", 0.9977, 0.3348, 0.0117], ["Si", 0.1679, 0.6679, 0.0456], ["Si", 0.3338, 0.0004, 0.0456], ["Si", 0.1662, 0.1656, 0.0475], ["Si", 0.3343, 0.5014, 0.0467], ["Si", 0.5001, 0.8343, 0.0456], ["Si", 0.5001, 0.3333, 0.0465], ["Si", 0.6655, 0.6672, 0.0471], ["Si", 0.8321, 0.0001, 0.0464], ["Si", 0.6661, 0.1665, 0.0459], ["Si", 0.8339, 0.4992, 0.0474], ["Si", 0.0018, 0.8349, 0.0474], ["Si", 0.9987, 0.3335, 0.0472], ["C", 0.1667, 0.5, 0.0582], ["C", 0.3333, 0.8333, 0.0582], ["C", 0.1667, 1.0, 0.0582], ["C", 0.3333, 0.3333, 0.0582], ["C", 0.5, 0.6667, 0.0582], ["C", 0.5, 0.1667, 0.0582], ["C", 0.6667, 0.5, 0.0582], ["C", 0.8333, 0.8333, 0.0582], ["C", 0.6667, 1.0, 0.0582], ["C", 0.8333, 0.3333, 0.0582], ["C", 0.0, 0.6667, 0.0582], ["C", 0.0, 0.1667, 0.0582], ["Si", 0.1667, 0.5, 0.0933], ["Si", 0.3333, 0.8333, 0.0933], ["Si", 0.1667, 1.0, 0.0933], ["Si", 0.3333, 0.3333, 0.0933], ["Si", 0.5, 0.6667, 0.0933], ["Si", 0.5, 0.1667, 0.0933], ["Si", 0.6667, 0.5, 0.0933], ["Si", 0.8333, 0.8333, 0.0933], ["Si", 0.6667, 1.0, 0.0933], ["Si", 0.8333, 0.3333, 0.0933], ["Si", 0.0, 0.6667, 0.0933], ["Si", 0.0, 0.1667, 0.0933], ["C", 0.1667, 0.6667, 0.105], ["C", 0.3333, 0.0, 0.105], ["C", 0.1667, 0.1667, 0.105], ["C", 0.3333, 0.5, 0.105], ["C", 0.5, 0.8333, 0.105], ["C", 0.5, 0.3333, 0.105], ["C", 0.6667, 0.6667, 0.105], ["C", 0.8333, 0.0, 0.105], ["C", 0.6667, 0.1667, 0.105], ["C", 0.8333, 0.5, 0.105], ["C", 0.0, 0.8333, 0.105], ["C", 0.0, 0.3333, 0.105], ["Si", 0.1667, 0.6667, 0.14], ["Si", 0.3333, 0.0, 0.14], ["Si", 0.1667, 0.1667, 0.14], ["Si", 0.3333, 0.5, 0.14], ["Si", 0.5, 0.8333, 0.14], ["Si", 0.5, 0.3333, 0.14], ["Si", 0.6667, 0.6667, 0.14], ["Si", 0.8333, 0.0, 0.14], ["Si", 0.6667, 0.1667, 0.14], ["Si", 0.8333, 0.5, 0.14], ["Si", 0.0, 0.8333, 0.14], ["Si", 0.0, 0.3333, 0.14], ["C", 1.0, 0.5, 0.1515], ["C", 0.1667, 0.8333, 0.1515], ["C", 0.0, 0.0, 0.1515], ["C", 0.1667, 0.3333, 0.1515], ["C", 0.3333, 0.6667, 0.1515], ["C", 0.3333, 0.1667, 0.1515], ["C", 0.5, 0.5, 0.1515], ["C", 0.6667, 0.8333, 0.1515], ["C", 0.5, 1.0, 0.1515], ["C", 0.6667, 0.3333, 0.1515], ["C", 0.8333, 0.6667, 0.1515], ["C", 0.8333, 0.1667, 0.1515], ["Si", 1.0, 0.5, 0.1866], ["Si", 0.1667, 0.8333, 0.1866], ["Si", 0.0, 0.0, 0.1866], ["Si", 0.1667, 0.3333, 0.1866], ["Si", 0.3333, 0.6667, 0.1866], ["Si", 0.3333, 0.1667, 0.1866], ["Si", 0.5, 0.5, 0.1866], ["Si", 0.6667, 0.8333, 0.1866], ["Si", 0.5, 1.0, 0.1866], ["Si", 0.6667, 0.3333, 0.1866], ["Si", 0.8333, 0.6667, 0.1866], ["Si", 0.8333, 0.1667, 0.1866], ["C", 0.1667, 0.6667, 0.1983], ["C", 0.3333, 0.0, 0.1983], ["C", 0.1667, 0.1667, 0.1983], ["C", 0.3333, 0.5, 0.1983], ["C", 0.5, 0.8333, 0.1983], ["C", 0.5, 0.3333, 0.1983], ["C", 0.6667, 0.6667, 0.1983], ["C", 0.8333, 0.0, 0.1983], ["C", 0.6667, 0.1667, 0.1983], ["C", 0.8333, 0.5, 0.1983], ["C", 0.0, 0.8333, 0.1983], ["C", 0.0, 0.3333, 0.1983], ["H", 0.1667, 0.6667, 0.2181], ["H", 0.3333, 0.0, 0.2181], ["H", 0.1667, 0.1667, 0.2181], ["H", 0.3333, 0.5, 0.2181], ["H", 0.5, 0.8333, 0.2181], ["H", 0.5, 0.3333, 0.2181], ["H", 0.6667, 0.6667, 0.2181], ["H", 0.8333, 0.0, 0.2181], ["H", 0.6667, 0.1667, 0.2181], ["H", 0.8333, 0.5, 0.2181], ["H", 0.0, 0.8333, 0.2181], ["H", 0.0, 0.3333, 0.2181], ["N", 0.5985, 0.2524, 0.6292], ["N", 0.8384, 0.582, 0.9048], ["Ba", 0.6343, 0.4998, 0.8677], ["Ba", 0.7825, 0.0337, 0.5684], ["O", 0.8778, 0.3789, 0.6691], ["Ba", 0.7075, 0.8459, 0.6971], ["O", 0.9886, 0.4884, 0.969], ["O", 0.5048, 0.9935, 0.865], ["N", 0.4319, 0.5344, 0.7777], ["N", 0.7132, 0.7472, 0.7952], ["O", 0.7008, 0.4506, 0.7024], ["Hf", 0.1068, 0.1644, 0.6338], ["O", 0.9713, 0.9365, 0.709], ["O", 0.8713, 0.2236, 0.5375], ["Ba", 0.1082, 0.9292, 0.5686], ["O", 0.8447, 0.1655, 0.9691], ["O", 0.5113, 0.0045, 0.5409], ["N", 0.615, 0.7164, 0.5891], ["O", 0.9856, 0.0211, 0.5407], ["N", 0.1069, 0.7816, 0.8205], ["Ba", 0.5908, 0.1941, 0.7725], ["Ba", 0.7643, 0.6406, 0.9504], ["O", 0.3068, 0.0401, 0.7861], ["Ba", 0.3938, 0.5607, 0.6261], ["Ba", 0.445, 0.948, 0.7184], ["Hf", 0.6439, 0.6574, 0.5558], ["N", 0.6006, 0.3911, 0.8251], ["O", 0.1885, 0.862, 0.7011], ["Ba", 0.4174, 0.1103, 0.8321], ["O", 0.2203, 0.6754, 0.6409], ["Ba", 0.1683, 0.4534, 0.7592], ["N", 0.6897, 0.9997, 0.923], ["O", 0.6547, 0.8271, 0.5381], ["O", 0.5073, 0.0086, 0.9683], ["O", 0.693, 0.3594, 0.5395], ["Ba", 0.1215, 0.6087, 0.6841], ["Ba", 0.0297, 0.2181, 0.6962], ["Hf", 0.6015, 0.5212, 0.7947], ["O", 0.998, 0.7138, 0.6053], ["Hf", 0.944, 0.7809, 0.8929], ["Ba", 0.1969, 0.0424, 0.9364], ["O", 0.4474, 0.1234, 0.9115], ["Ba", 0.9066, 0.6378, 0.7396], ["Ba", 0.7255, 0.9681, 0.8796], ["O", 0.9627, 0.0167, 0.6609], ["N", 0.3235, 0.9526, 0.6034], ["Ba", 0.2108, 0.3285, 0.5647], ["Hf", 0.5463, 0.7531, 0.7762], ["Ba", 0.9256, 0.5316, 0.8077], ["Hf", 0.246, 0.8309, 0.792], ["Hf", 0.5195, 0.8573, 0.948], ["Hf", 0.8672, 0.0294, 0.9432], ["Ba", 0.684, 0.094, 0.6462], ["Ba", 0.1245, 0.6487, 0.9348], ["Ba", 0.9414, 0.889, 0.8212], ["O", 0.9034, 0.879, 0.9203], ["Ba", 0.1868, 0.0513, 0.7429], ["N", 0.466, 0.4954, 0.5409], ["Ba", 0.515, 0.206, 0.5687], ["N", 0.3416, 0.6725, 0.9653], ["Hf", 0.0707, 0.9125, 0.678], ["N", 0.2811, 0.2462, 0.6094], ["O", 0.3229, 0.2067, 0.9706], ["O", 0.9825, 0.7271, 0.6604], ["O", 0.1649, 0.7899, 0.5381], ["N", 0.683, 0.8423, 0.9663], ["O", 0.3121, 0.1535, 0.5404], ["O", 0.9943, 0.9949, 0.9704], ["Ba", 0.4931, 0.4276, 0.731], ["O", 0.2097, 0.2892, 0.7304], ["O", 0.1465, 0.3404, 0.6517], ["O", 0.3874, 0.7947, 0.916], ["O", 0.5658, 0.7996, 0.7402], ["O", 0.9567, 0.4078, 0.7218], ["O", 0.0493, 0.1897, 0.9291], ["O", 0.9373, 0.1207, 0.6119], ["O", 0.8246, 0.7872, 0.8648], ["O", 0.6183, 0.6894, 0.6558], ["Hf", 0.1673, 0.8157, 0.6275], ["O", 0.4574, 0.1697, 0.7356], ["Ba", 0.3629, 0.754, 0.5671], ["Ba", 0.9971, 0.4297, 0.6227], ["N", 0.7008, 0.4665, 0.769], ["O", 0.1651, 0.5131, 0.5876], ["N", 0.1657, 0.5043, 0.5273], ["Ba", 0.272, 0.4072, 0.948], ["Ba", 0.7033, 0.2518, 0.9339], ["Ba", 0.7039, 0.4926, 0.6555], ["O", 0.8361, 0.6768, 0.541], ["O", 0.5113, 0.5114, 0.9695], ["O", 0.1667, 0.8651, 0.8941], ["N", 0.1138, 0.6727, 0.769], ["Ba", 0.8135, 0.8136, 0.6238], ["O", 0.6743, 0.3665, 0.9703], ["Hf", 0.7788, 0.3147, 0.7013], ["N", 0.6881, 0.0975, 0.6956], ["Ba", 0.9569, 0.5188, 0.5589], ["Hf", 0.3844, 0.9445, 0.8947], ["Hf", 0.3798, 0.1384, 0.6233], ["N", 0.2139, 0.0186, 0.6482], ["O", 0.144, 0.8282, 0.9681], ["O", 0.4528, 0.8585, 0.793]]}, "structure_after_r2scan": {"lattice_angstrom": [[9.228, 5.328, 0.0], [-9.228, 5.328, 0.0], [0.0, 0.0, 53.977]], "sites_fractional": [["Si", 0.0237, 0.5008, 0.5037], ["Si", 0.1681, 0.8278, 0.5082], ["Si", 0.9969, 0.0065, 0.5104], ["Si", 0.1663, 0.3557, 0.5046], ["Si", 0.3118, 0.6445, 0.5047], ["Si", 0.3302, 0.1632, 0.5098], ["Si", 0.4908, 0.4925, 0.5086], ["Si", 0.6617, 0.8288, 0.5077], ["Si", 0.5007, 0.9987, 0.5103], ["Si", 0.6712, 0.3378, 0.5094], ["Si", 0.839, 0.6701, 0.5093], ["Si", 0.8362, 0.1756, 0.5084], ["C", 0.1681, 0.6735, 0.4923], ["C", 0.3334, 0.9987, 0.4975], ["C", 0.1657, 0.1744, 0.4985], ["C", 0.3393, 0.4998, 0.4927], ["C", 0.4919, 0.826, 0.498], ["C", 0.4997, 0.3305, 0.4974], ["C", 0.667, 0.6629, 0.4972], ["C", 0.829, 0.0007, 0.4975], ["C", 0.6657, 0.1675, 0.4974], ["C", 0.8438, 0.5036, 0.498], ["C", 0.0029, 0.8391, 0.498], ["C", 0.9939, 0.3271, 0.4925], ["Si", 0.167, 0.6686, 0.4591], ["Si", 0.3338, 0.9999, 0.462], ["Si", 0.1665, 0.1686, 0.462], ["Si", 0.335, 0.4999, 0.4594], ["Si", 0.4975, 0.8315, 0.4617], ["Si", 0.4997, 0.3322, 0.462], ["Si", 0.6668, 0.6656, 0.4617], ["Si", 0.8326, 0.0002, 0.4619], ["Si", 0.6658, 0.1665, 0.462], ["Si", 0.8358, 0.5007, 0.4617], ["Si", 0.0005, 0.8347, 0.4621], ["Si", 0.9982, 0.3314, 0.4592], ["C", 0.1667, 0.5, 0.4495], ["C", 0.3333, 0.8333, 0.4495], ["C", 0.1667, 1.0, 0.4495], ["C", 0.3333, 0.3333, 0.4495], ["C", 0.5, 0.6667, 0.4495], ["C", 0.5, 0.1667, 0.4495], ["C", 0.6667, 0.5, 0.4495], ["C", 0.8333, 0.8333, 0.4495], ["C", 0.6667, 1.0, 0.4495], ["C", 0.8333, 0.3333, 0.4495], ["C", 0.0, 0.6667, 0.4495], ["C", 0.0, 0.1667, 0.4495], ["Si", 0.1667, 0.5, 0.4144], ["Si", 0.3333, 0.8333, 0.4144], ["Si", 0.1667, 1.0, 0.4144], ["Si", 0.3333, 0.3333, 0.4144], ["Si", 0.5, 0.6667, 0.4144], ["Si", 0.5, 0.1667, 0.4144], ["Si", 0.6667, 0.5, 0.4144], ["Si", 0.8333, 0.8333, 0.4144], ["Si", 0.6667, 1.0, 0.4144], ["Si", 0.8333, 0.3333, 0.4144], ["Si", 0.0, 0.6667, 0.4144], ["Si", 0.0, 0.1667, 0.4144], ["C", 0.1667, 0.6667, 0.4027], ["C", 0.3333, 0.0, 0.4027], ["C", 0.1667, 0.1667, 0.4027], ["C", 0.3333, 0.5, 0.4027], ["C", 0.5, 0.8333, 0.4027], ["C", 0.5, 0.3333, 0.4027], ["C", 0.6667, 0.6667, 0.4027], ["C", 0.8333, 0.0, 0.4027], ["C", 0.6667, 0.1667, 0.4027], ["C", 0.8333, 0.5, 0.4027], ["C", 0.0, 0.8333, 0.4027], ["C", 0.0, 0.3333, 0.4027], ["Si", 0.1667, 0.6667, 0.3678], ["Si", 0.3333, 0.0, 0.3678], ["Si", 0.1667, 0.1667, 0.3678], ["Si", 0.3333, 0.5, 0.3678], ["Si", 0.5, 0.8333, 0.3678], ["Si", 0.5, 0.3333, 0.3678], ["Si", 0.6667, 0.6667, 0.3678], ["Si", 0.8333, 0.0, 0.3678], ["Si", 0.6667, 0.1667, 0.3678], ["Si", 0.8333, 0.5, 0.3678], ["Si", 0.0, 0.8333, 0.3678], ["Si", 0.0, 0.3333, 0.3678], ["C", 1.0, 0.5, 0.3562], ["C", 0.1667, 0.8333, 0.3562], ["C", 0.0, 0.0, 0.3562], ["C", 0.1667, 0.3333, 0.3562], ["C", 0.3333, 0.6667, 0.3562], ["C", 0.3333, 0.1667, 0.3562], ["C", 0.5, 0.5, 0.3562], ["C", 0.6667, 0.8333, 0.3562], ["C", 0.5, 1.0, 0.3562], ["C", 0.6667, 0.3333, 0.3562], ["C", 0.8333, 0.6667, 0.3562], ["C", 0.8333, 0.1667, 0.3562], ["Si", 1.0, 0.5, 0.3211], ["Si", 0.1667, 0.8333, 0.3211], ["Si", 0.0, 0.0, 0.3211], ["Si", 0.1667, 0.3333, 0.3211], ["Si", 0.3333, 0.6667, 0.3211], ["Si", 0.3333, 0.1667, 0.3211], ["Si", 0.5, 0.5, 0.3211], ["Si", 0.6667, 0.8333, 0.3211], ["Si", 0.5, 1.0, 0.3211], ["Si", 0.6667, 0.3333, 0.3211], ["Si", 0.8333, 0.6667, 0.3211], ["Si", 0.8333, 0.1667, 0.3211], ["C", 0.1667, 0.6667, 0.3094], ["C", 0.3333, 0.0, 0.3094], ["C", 0.1667, 0.1667, 0.3094], ["C", 0.3333, 0.5, 0.3094], ["C", 0.5, 0.8333, 0.3094], ["C", 0.5, 0.3333, 0.3094], ["C", 0.6667, 0.6667, 0.3094], ["C", 0.8333, 0.0, 0.3094], ["C", 0.6667, 0.1667, 0.3094], ["C", 0.8333, 0.5, 0.3094], ["C", 0.0, 0.8333, 0.3094], ["C", 0.0, 0.3333, 0.3094], ["H", 0.1667, 0.6667, 0.2896], ["H", 0.3333, 0.0, 0.2896], ["H", 0.1667, 0.1667, 0.2896], ["H", 0.3333, 0.5, 0.2896], ["H", 0.5, 0.8333, 0.2896], ["H", 0.5, 0.3333, 0.2896], ["H", 0.6667, 0.6667, 0.2896], ["H", 0.8333, 0.0, 0.2896], ["H", 0.6667, 0.1667, 0.2896], ["H", 0.8333, 0.5, 0.2896], ["H", 0.0, 0.8333, 0.2896], ["H", 0.0, 0.3333, 0.2896], ["Si", 0.0014, 0.5018, 0.9986], ["Si", 0.1649, 0.8319, 0.9976], ["Si", 0.9956, 0.9989, 1.0], ["Si", 0.1645, 0.3325, 0.0084], ["Si", 0.3345, 0.6715, 0.9964], ["Si", 0.3346, 0.174, 0.9991], ["Si", 0.5026, 0.498, 0.999], ["Si", 0.6699, 0.8373, 0.9976], ["Si", 0.5009, 0.0037, 0.9987], ["Si", 0.665, 0.3367, 0.9993], ["Si", 0.8352, 0.6681, 0.0089], ["Si", 0.8338, 0.1652, 0.9986], ["C", 0.1675, 0.6679, 0.0104], ["C", 0.3318, 0.002, 0.0098], ["C", 0.164, 0.1644, 0.0123], ["C", 0.3342, 0.5015, 0.0105], ["C", 0.5012, 0.8352, 0.0104], ["C", 0.5001, 0.3345, 0.0122], ["C", 0.6664, 0.6681, 0.0115], ["C", 0.8327, 0.0008, 0.0118], ["C", 0.6686, 0.1698, 0.0105], ["C", 0.8352, 0.5004, 0.0122], ["C", 0.0025, 0.8362, 0.012], ["C", 0.9976, 0.334, 0.0117], ["Si", 0.1678, 0.6677, 0.0455], ["Si", 0.3337, 0.0001, 0.0455], ["Si", 0.166, 0.1655, 0.0474], ["Si", 0.3341, 0.501, 0.0467], ["Si", 0.5001, 0.8344, 0.0455], ["Si", 0.5, 0.3328, 0.0465], ["Si", 0.6657, 0.667, 0.0471], ["Si", 0.832, 1.0, 0.0462], ["Si", 0.6661, 0.1661, 0.0458], ["Si", 0.8338, 0.4993, 0.0473], ["Si", 0.0014, 0.8345, 0.0473], ["Si", 0.9987, 0.3332, 0.0472], ["C", 0.1667, 0.5, 0.0582], ["C", 0.3333, 0.8333, 0.0582], ["C", 0.1667, 1.0, 0.0582], ["C", 0.3333, 0.3333, 0.0582], ["C", 0.5, 0.6667, 0.0582], ["C", 0.5, 0.1667, 0.0582], ["C", 0.6667, 0.5, 0.0582], ["C", 0.8333, 0.8333, 0.0582], ["C", 0.6667, 1.0, 0.0582], ["C", 0.8333, 0.3333, 0.0582], ["C", 0.0, 0.6667, 0.0582], ["C", 0.0, 0.1667, 0.0582], ["Si", 0.1667, 0.5, 0.0933], ["Si", 0.3333, 0.8333, 0.0933], ["Si", 0.1667, 1.0, 0.0933], ["Si", 0.3333, 0.3333, 0.0933], ["Si", 0.5, 0.6667, 0.0933], ["Si", 0.5, 0.1667, 0.0933], ["Si", 0.6667, 0.5, 0.0933], ["Si", 0.8333, 0.8333, 0.0933], ["Si", 0.6667, 1.0, 0.0933], ["Si", 0.8333, 0.3333, 0.0933], ["Si", 0.0, 0.6667, 0.0933], ["Si", 0.0, 0.1667, 0.0933], ["C", 0.1667, 0.6667, 0.105], ["C", 0.3333, 0.0, 0.105], ["C", 0.1667, 0.1667, 0.105], ["C", 0.3333, 0.5, 0.105], ["C", 0.5, 0.8333, 0.105], ["C", 0.5, 0.3333, 0.105], ["C", 0.6667, 0.6667, 0.105], ["C", 0.8333, 0.0, 0.105], ["C", 0.6667, 0.1667, 0.105], ["C", 0.8333, 0.5, 0.105], ["C", 0.0, 0.8333, 0.105], ["C", 0.0, 0.3333, 0.105], ["Si", 0.1667, 0.6667, 0.14], ["Si", 0.3333, 0.0, 0.14], ["Si", 0.1667, 0.1667, 0.14], ["Si", 0.3333, 0.5, 0.14], ["Si", 0.5, 0.8333, 0.14], ["Si", 0.5, 0.3333, 0.14], ["Si", 0.6667, 0.6667, 0.14], ["Si", 0.8333, 0.0, 0.14], ["Si", 0.6667, 0.1667, 0.14], ["Si", 0.8333, 0.5, 0.14], ["Si", 0.0, 0.8333, 0.14], ["Si", 0.0, 0.3333, 0.14], ["C", 1.0, 0.5, 0.1515], ["C", 0.1667, 0.8333, 0.1515], ["C", 0.0, 0.0, 0.1515], ["C", 0.1667, 0.3333, 0.1515], ["C", 0.3333, 0.6667, 0.1515], ["C", 0.3333, 0.1667, 0.1515], ["C", 0.5, 0.5, 0.1515], ["C", 0.6667, 0.8333, 0.1515], ["C", 0.5, 1.0, 0.1515], ["C", 0.6667, 0.3333, 0.1515], ["C", 0.8333, 0.6667, 0.1515], ["C", 0.8333, 0.1667, 0.1515], ["Si", 1.0, 0.5, 0.1866], ["Si", 0.1667, 0.8333, 0.1866], ["Si", 0.0, 0.0, 0.1866], ["Si", 0.1667, 0.3333, 0.1866], ["Si", 0.3333, 0.6667, 0.1866], ["Si", 0.3333, 0.1667, 0.1866], ["Si", 0.5, 0.5, 0.1866], ["Si", 0.6667, 0.8333, 0.1866], ["Si", 0.5, 1.0, 0.1866], ["Si", 0.6667, 0.3333, 0.1866], ["Si", 0.8333, 0.6667, 0.1866], ["Si", 0.8333, 0.1667, 0.1866], ["C", 0.1667, 0.6667, 0.1983], ["C", 0.3333, 0.0, 0.1983], ["C", 0.1667, 0.1667, 0.1983], ["C", 0.3333, 0.5, 0.1983], ["C", 0.5, 0.8333, 0.1983], ["C", 0.5, 0.3333, 0.1983], ["C", 0.6667, 0.6667, 0.1983], ["C", 0.8333, 0.0, 0.1983], ["C", 0.6667, 0.1667, 0.1983], ["C", 0.8333, 0.5, 0.1983], ["C", 0.0, 0.8333, 0.1983], ["C", 0.0, 0.3333, 0.1983], ["H", 0.1667, 0.6667, 0.2181], ["H", 0.3333, 0.0, 0.2181], ["H", 0.1667, 0.1667, 0.2181], ["H", 0.3333, 0.5, 0.2181], ["H", 0.5, 0.8333, 0.2181], ["H", 0.5, 0.3333, 0.2181], ["H", 0.6667, 0.6667, 0.2181], ["H", 0.8333, 0.0, 0.2181], ["H", 0.6667, 0.1667, 0.2181], ["H", 0.8333, 0.5, 0.2181], ["H", 0.0, 0.8333, 0.2181], ["H", 0.0, 0.3333, 0.2181], ["N", 0.604, 0.1931, 0.6255], ["N", 0.8399, 0.565, 0.9077], ["Ba", 0.6351, 0.4451, 0.871], ["Ba", 0.7818, 0.0219, 0.5681], ["O", 0.867, 0.3102, 0.668], ["Ba", 0.7033, 0.7777, 0.6964], ["O", 0.9872, 0.4856, 0.9692], ["O", 0.4752, 0.9595, 0.8632], ["N", 0.4248, 0.4664, 0.7768], ["N", 0.7068, 0.6835, 0.7915], ["O", 0.6901, 0.3779, 0.7016], ["Hf", 0.1095, 0.1066, 0.6325], ["O", 0.9705, 0.8766, 0.7071], ["O", 0.8685, 0.2176, 0.5378], ["Ba", 0.1065, 0.9162, 0.569], ["O", 0.8488, 0.165, 0.9688], ["O", 0.5108, 0.9953, 0.5406], ["N", 0.6072, 0.6847, 0.5888], ["O", 0.9898, 0.0177, 0.5407], ["N", 0.0779, 0.6974, 0.8202], ["Ba", 0.5687, 0.1103, 0.7729], ["Ba", 0.7663, 0.6334, 0.9522], ["O", 0.2887, 0.9706, 0.7879], ["Ba", 0.3896, 0.5142, 0.6244], ["Ba", 0.4344, 0.8768, 0.7169], ["Hf", 0.6404, 0.64, 0.5548], ["N", 0.5973, 0.3479, 0.8266], ["O", 0.1813, 0.7919, 0.6985], ["Ba", 0.3907, 0.0832, 0.8319], ["O", 0.2098, 0.614, 0.6385], ["Ba", 0.1635, 0.3968, 0.7567], ["N", 0.6895, 0.9973, 0.9233], ["O", 0.6528, 0.8161, 0.5385], ["O", 0.5065, 0.0076, 0.9681], ["O", 0.6866, 0.3594, 0.5394], ["Ba", 0.1143, 0.542, 0.6818], ["Ba", 0.0271, 0.1522, 0.695], ["Hf", 0.5964, 0.4587, 0.7939], ["O", 0.9892, 0.6735, 0.602], ["Hf", 0.9323, 0.7599, 0.894], ["Ba", 0.1932, 0.0347, 0.9365], ["O", 0.4476, 0.1333, 0.9063], ["Ba", 0.892, 0.5674, 0.7399], ["Ba", 0.6653, 0.887, 0.8826], ["O", 0.9618, 0.9565, 0.6588], ["N", 0.3139, 0.893, 0.6016], ["Ba", 0.2068, 0.3013, 0.5622], ["Hf", 0.5342, 0.6838, 0.774], ["Ba", 0.9077, 0.4499, 0.8072], ["Hf", 0.229, 0.7592, 0.7929], ["Hf", 0.5198, 0.856, 0.9484], ["Hf", 0.8661, 0.0235, 0.943], ["Ba", 0.6939, 0.0381, 0.6458], ["Ba", 0.1253, 0.642, 0.9351], ["Ba", 0.9209, 0.8125, 0.8211], ["O", 0.8894, 0.8649, 0.9198], ["Ba", 0.1706, 0.9774, 0.7429], ["N", 0.4573, 0.4884, 0.5398], ["Ba", 0.5167, 0.1929, 0.5685], ["N", 0.3412, 0.6715, 0.9651], ["Hf", 0.0683, 0.8499, 0.676], ["N", 0.2817, 0.1828, 0.6072], ["O", 0.3229, 0.2, 0.9702], ["O", 0.9788, 0.6679, 0.6571], ["O", 0.1644, 0.7843, 0.5376], ["N", 0.6832, 0.841, 0.9662], ["O", 0.3147, 0.1456, 0.5399], ["O", 0.9945, 0.9912, 0.9703], ["Ba", 0.4829, 0.3525, 0.7311], ["O", 0.2022, 0.2211, 0.7299], ["O", 0.1484, 0.2826, 0.65], ["O", 0.3947, 0.7965, 0.9146], ["O", 0.5435, 0.7178, 0.7375], ["O", 0.9552, 0.3436, 0.7202], ["O", 0.0526, 0.1813, 0.9288], ["O", 0.9444, 0.0724, 0.6103], ["O", 0.8027, 0.739, 0.8659], ["O", 0.6115, 0.6268, 0.6545], ["Hf", 0.1554, 0.7541, 0.6252], ["O", 0.4391, 0.0905, 0.736], ["Ba", 0.3611, 0.7334, 0.5658], ["Ba", 0.9908, 0.3615, 0.6209], ["N", 0.6871, 0.3877, 0.769], ["O", 0.152, 0.4742, 0.5863], ["N", 0.1659, 0.5017, 0.5261], ["Ba", 0.261, 0.3952, 0.9508], ["Ba", 0.7073, 0.2505, 0.9342], ["Ba", 0.6958, 0.4277, 0.6548], ["O", 0.8373, 0.6731, 0.5404], ["O", 0.5097, 0.5086, 0.9695], ["O", 0.1566, 0.8543, 0.8941], ["N", 0.1061, 0.6135, 0.7677], ["Ba", 0.8073, 0.759, 0.6223], ["O", 0.6719, 0.3622, 0.9703], ["Hf", 0.774, 0.2477, 0.7006], ["N", 0.6867, 0.031, 0.695], ["Ba", 0.9524, 0.5077, 0.5598], ["Hf", 0.3738, 0.9392, 0.8939], ["Hf", 0.3813, 0.0771, 0.6217], ["N", 0.2135, 0.9592, 0.6467], ["O", 0.1419, 0.8239, 0.9679], ["O", 0.4356, 0.7842, 0.7906]]}, "definitions": "The barrier for holes is the channel's valence edge less the insulator's, and that for electrons is the insulator's conduction edge less the channel's. By our own rule, the glass's valence edge passes over one filled level for every 20 anions, which in oxides usually puts it 0.2 to 0.7 eV under the highest, and with nitrogen can put it further. Its conduction edge passes over up to as many empty levels that are spread over fewer than ten atoms.", "run_times": ["r²SCAN and HSE06 on the channel's crystal (8 atoms): 8 s on 16 vCPUs (Intel Xeon).", "melt, quench and vibrations of the glass with PET-MAD, 6 runs (92 atoms): 1,014 to 1,491 s each on 4 vCPUs (AMD EPYC, Intel Xeon).", "r²SCAN relaxation of the glass in the DFT code, 6 runs (92 atoms): 369 to 1,462 s each on 16 vCPUs (Intel Xeon).", "levels of the glass in the DFT code, once with HSE06 and twice with dielectric-dependent PBE0, 6 runs (92 atoms): 585 to 934 s each on 16 vCPUs (Intel Xeon).", "melt and quench of the insulator on the channel with PET-MAD, 10 runs (270 atoms): 1,152 to 1,790 s each on 16 vCPUs (AMD EPYC, Intel Xeon).", "r²SCAN relaxation of the stack in the DFT code, 10 runs (366 atoms): 453 to 1,149 s each on 16 vCPUs (Intel Xeon)."]}